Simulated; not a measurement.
{"formula": "Ag2GaAlSe4", "space_group": "I-4", "property": "point defect", "of": {"defect": "Mg on Ga's site"}, "method": {"name": "HSE06 supercell at one k-point, with the atoms held where r²SCAN+rVV10 left them after a search in PBEsol, and corrected for its size", "program": "VASP 6.6.1, with our DFT code for the band gap and the permittivities, and pydefect 0.10.1 for the correction", "known_error": "Only two deep acceptors' levels were checked, which were 0.06 and 0.13 eV deeper than measured."}, "notes": ["Charges from +1 to −1 were calculated, in a supercell of 48 atoms whose images lie 10.9 Å apart. There, at one mean-value k-point, away from Γ, VASP relaxed nine defect structures with PBEsol, and then, with r²SCAN+rVV10, the best at each charge that the defect held. A relaxation stops, often at its first step in the second functional, once it is predicted to gain under 4 meV more in the first or 8 meV in the second, and that gain is counted. One that runs out of steps may have up to 50 meV left. The size correction (after Kumagai and Oba) uses a static permittivity of 9.2 to 9.4 by axis.", "Only the nearest neighbours are listed, so longer bonds may be left out.", "The remaining notes are on the crystal's structure and ground state.", "r²SCAN+rVV10 puts Cu's and Ag's filled d levels too high, so such a compound's gap is typically 0.6 to 1.1 eV too narrow, and can close."], "caution": "Some of these results are doubtful; see the notes after them.", "structure": {"cell": {"a": 5.985, "c": 10.886}, "sites": [["Ag", "2a", 0, 0, 0], ["Ag", "2c", 0, 0.5, 0.25], ["Ga", "2b", 0, 0, 0.5], ["Al", "2d", 0, 0.5, 0.75], ["Se", "8g", 0.2163, 0.2509, 0.6259]], "relaxed_in": "r²SCAN+rVV10", "starting_structure": "a calculated one from the Open Quantum Materials Database"}, "values": {"host_band_gap_eV": 1.88, "stable_charges": [0, -1], "transition_levels": [{"charges": "0/-1", "above_valence_band_eV": null, "below_conduction_band_eV": null}]}, "ground_state": {"method": "r²SCAN+rVV10", "program": "our DFT code", "energy_above_hull_meV_per_atom": 1, "magnetic_order": "none"}, "notes_on_the_results": {"notes": ["VASP then ran HSE06 on two of the defect's structures and on the perfect cell, with the atoms held. Those are the states that were stable in r²SCAN or might become so, and the hybrid hasn't tested any other charge. The valence-band top is the perfect cell's highest level, moved by r²SCAN's step from its k-point to the true top, and the gap of 1.9 eV is HSE06's by our DFT code.", "A carrier is widely spread in the hybrid. In so small a cell its exchange with itself and the size correction then make its level too deep, so that isn't settled. In our tests such acceptors came out 0.15 to 0.35 eV deeper than measured.", "As the Fermi level rises through the gap, the defect's charge goes from 0 to −1. (0/−1) isn't settled, and came out 0.20 eV above the valence-band top and 1.68 eV below the conduction-band bottom. No positive state was found to be stable in the gap.", "Counting from the valence-band top, the study from r²SCAN+rVV10's energies, in the same gap, has (0/−1) at 0.06 eV.", "At a charge of −1, it has 4 Se at 2.51 Å, where Ga had 4 Se at 2.41 Å. At a charge of 0, with one unpaired electron and 61% of the atoms' spin on six Se and two Ag, it has 4 Se at 2.52 Å, where Ga had 4 Se at 2.41 Å.", "At a charge of 0 a carrier has a wide orbital, which in so small a cell gains up to 0.11 eV too much by exchange with itself, so it may be bound that much less."]}, "run_times": {"this_property": ["Our DFT code, r²SCAN single point, 2 runs (8 atoms): 8 s (4×4×4 k-mesh) and 15 s (200 k-points) on 4 vCPUs (AMD EPYC).", "Our DFT code, r²SCAN single point with band energies, 3 runs (8 atoms): from 9 s (4×4×4 k-mesh, bands at 3 k-points) to 21 s (4×4×4 k-mesh, bands at 62 k-points) on 4 vCPUs (AMD EPYC), summing to 40 s.", "Our DFT code, HSE06 single point with band energies (8 atoms, 75 k-points, bands at 2 k-points): 57 s on 16 vCPUs (AMD EPYC).", "Our DFT code, r²SCAN DFPT Γ-point phonons, permittivity and Born charges with their ground state (8 atoms, 128 k-points, further k-points of its own for the field's response): 78 s on 16 vCPUs (AMD EPYC).", "pydefect, finite-size charge corrections, 15 runs: 2 to 3 s each on 4 vCPUs, summing to 31 s.", "Its runs, timed or not, include those on the perfect crystal, and the semilocal search for the defect's structures."]}}